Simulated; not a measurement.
{"formula": "Bi3InSe6", "space_group": "R3m", "property": "point defect", "of": {"defect": "Bi vacancy", "site": ["Bi", "3a", 0, 0, 0]}, "method": {"name": "r²SCAN+rVV10 supercell at one k-point, searched from several starting structures in PBEsol, corrected for its size, and set against HSE06's band edges", "program": "VASP 6.6.1, with our DFT code for the band edges and the permittivity, and pydefect 0.10.1 for the correction", "known_error": "This sort of defect wasn't checked systematically, but donors' levels deeper than 0.1 eV were 0.4 eV from measured ones on average, and anion vacancies' 0.6 eV; formation energies were 0.5 eV off for Schottky and Frenkel pairs, nearly all in halides, and a like calculation of neutral oxygen vacancies was 0.8 eV off."}, "notes": ["Charges from +1 to −3 were calculated, in a supercell of 70 atoms whose images lie 10.8 Å apart. There, at one mean-value k-point, away from Γ, VASP relaxed 35 defect structures with PBEsol, and then, with r²SCAN+rVV10, the best at each charge that the defect held. A relaxation stops, often at its first step in the second functional, once it is predicted to gain under 4 meV more in the first or 8 meV in the second, and that gain is counted. One that runs out of steps may have up to 50 meV left. The size correction (after Kumagai and Oba) uses a static permittivity taken as 14 to 70 by axis. In our DFT code's perturbation theory with r²SCAN a polar vibration is too near zero in frequency to fix the permittivity, and that vibration is taken as real and very soft. Of three sites it is on the one that is lowest at a charge of −3, by 0.10 and 0.20 eV in PBEsol. Its other charges were started only there, and on another site its levels may differ.", "At a charge of −1 or above, the vacancy's holes can bond the anions around it in many ways. So further starting structures brought those anions together, or moved one towards the empty site. The most promising new structures, if any, were also relaxed in r²SCAN+rVV10, and count where it finds them clearly lower. A still lower one isn't ruled out.", "Only the nearest neighbours are listed, so longer bonds may be left out.", "The remaining notes are on the crystal's structure and ground state.", "The ground state's two gaps alone don't show whether spin–orbit coupling has inverted the bands.", "Without spin–orbit coupling, the gap in r²SCAN+rVV10 of a compound of Pb, Bi or Po can be far wider than the real one, as it is in PbTe and Bi₂Te₃.", "With spin–orbit coupling a gap in r²SCAN+rVV10 is usually too narrow, unless the bands are inverted, so it needn't be nearer the real one than the gap without."], "structure": {"cell": {"a": 4.096, "c": 58.049}, "sites": [["Bi", "3a", 0, 0, 0], ["Bi", "3a", 0, 0, 0.1028], ["Bi", "3a", 0, 0, 0.5035], ["In", "3a", 0, 0, 0.6023], ["Se", "3a", 0, 0, 0.1972], ["Se", "3a", 0, 0, 0.2994], ["Se", "3a", 0, 0, 0.4089], ["Se", "3a", 0, 0, 0.6936], ["Se", "3a", 0, 0, 0.803], ["Se", "3a", 0, 0, 0.9136]], "relaxed_in": "r²SCAN+rVV10", "starting_structure": "a calculated one from the Materials Project"}, "values": {"host_band_gap_eV": 0.97, "stable_charges": [1, -3], "transition_levels": [{"charges": "+1/-3", "above_valence_band_eV": 0.34, "below_conduction_band_eV": 0.63}], "formation_energy_with_fermi_level_at_valence_band_top_eV": {"+1": 0.78, "0": 1.74, "-1": 1.89, "-3": 2.15}, "formation_energy_with_fermi_level_in_mid_gap_eV": 0.69, "growth_for_these_energies": {"favours_the_defect": "most", "chemical_potentials_from_elements_at_0_K_eV": {"Bi": -1.1}, "in_equilibrium_with": ["elemental Se", "solid Bi₂Se₃ from the Materials Project"]}, "opposite_growth": {"chemical_potentials_from_elements_at_0_K_eV": {"Bi": -0.17}, "in_equilibrium_with": ["solid Bi₂Se₃ from the Materials Project", "solid In₂Se₃ (structure by analogy)", "solid BiIn₂Se₄ (structure by analogy)"], "adds_to_formation_energy_eV": 0.93}}, "ground_state": {"method": "r²SCAN+rVV10", "program": "our DFT code", "energy_above_hull_meV_per_atom": 4, "magnetic_order": "none"}, "notes_on_the_results": {"notes": ["Aligned by the mean electrostatic potential, HSE06's valence-band top lies 0.15 eV below r²SCAN+rVV10's, and its conduction-band bottom 0.05 eV above r²SCAN+rVV10's, whose gap is 0.78 eV with the supercell's settings. These values leave out spin–orbit coupling, which narrows the ground state's gap by 0.60 eV. Unless it is said below, a deep level stays put while those edges move, so its depth changes by that edge's shift.", "The level (+1/−3) takes more than one electron at once (negative U), and there the charge 0 lies 0.62 eV higher, −1 lies 0.42 eV higher and −2 lies 0.30 eV higher by a hydrogen-like estimate.", "At a charge of −3, its 6 nearest Se (at first 2.84 to 3.08 Å away) move about 0.05 Å outwards. At a charge of +1, one Se atom nearby moves 2.6 Å, into the empty site, and then has 2 Se at 2.40 Å.", "At a charge of −1 it or the atoms near it can rearrange, but the best such structure that was found misses being stable by 0.42 eV where it comes nearest: one Se atom nearby moves 1.2 Å towards the site, and then has 1 Se at 2.38 Å, while one other Se atom moves 0.9 Å towards the site.", "These energies put the crystal 4 meV per atom above its competing phases of other formulas, which is within the functional's error, so it is taken as level with them, which narrows the chemical potentials' range or fixes them.", "With the Fermi level less than 0.26 eV below the conduction-band bottom its energy is below zero, so it would form until it had pushed the Fermi level back."]}, "run_times": {"this_property": ["Our DFT code, r²SCAN single point, 2 runs (10 atoms): 11 s (49 k-points) and 14 s (169 k-points) on 4 vCPUs (Intel Xeon).", "Our DFT code, r²SCAN single point with band energies, 3 runs (10 atoms): from 11 s (49 k-points, bands at 3 k-points) to 18 s (49 k-points, bands at 28 k-points) on 4 vCPUs (AMD EPYC), summing to 42 s.", "Our DFT code, HSE06 single point with band energies (10 atoms, 64 k-points, bands at 4 k-points): 2.0 min on 16 vCPUs (AMD EPYC).", "Our DFT code, r²SCAN DFPT Γ-point phonons, permittivity and Born charges with their ground state (10 atoms, 100 k-points, 675-point k-mesh for the density and further k-points of its own for the field's response): 2.9 min on 16 vCPUs (AMD EPYC).", "pydefect, finite-size charge corrections, 46 runs: 2 to 9 s each on 4 vCPUs, summing to 2.9 min.", "Its runs, timed or not, include those on the perfect crystal, and any on an element, but not those behind its hull of competing phases."]}}